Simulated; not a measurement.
{"formula": "Na3FeIn2O6", "space_group": "C2/m", "property": "orbital make-up of the electronic states", "method": {"name": "r²SCAN+U (U = 2.5 eV on Fe), with Löwdin's projections of the states", "program": "our DFT code", "known_error": "In our tests on eleven compounds of Cr to Ni, VASP's U, which acts on other orbitals than our DFT code's, gave the d states 1 to 9 points more of the valence edge, in one made the lowest empty state another band's, and moved the d states' centre up by up to 0.4 eV and the anion's p down by up to 0.6 in the five where those were compared, while another choice of orbitals often changes a share by 10 to 60% of itself."}, "notes": ["Our DFT code projects the states on free atoms' orbitals, made orthogonal by Löwdin's method, and our own script averages over energy, so counts and shares are approximate.", "A shell's centre is the mean energy of the middle 80% of its filled states, over all its element's atoms, and its marks are the means around their 10% and 90% points. Its count includes its share of the bonds, so a formally empty shell has one too.", "What a shell has below the lowest energy that is counted, as in the 2s bands of N, O and F, is left out, so its count can be short.", "Energies are from the valence-band top, and states are counted down to −12 eV, or −17 for In 5s. A shell may have gaps between its marks, so its centre is a mean and needn't be a level. Weight in a distant band can pull a mark far out, and the centre too.", "The U lowers the filled states of the shell that it acts on and raises the empty ones, so these figures depend on its size.", "The shares of the highest filled and the lowest empty state are means over any states that are degenerate with them. Those within 0.3 eV can differ, since a flatter band nearby can outweigh that state.", "The rest of the states lies in shells that aren't named, such as most elements' outer s, or in no orbital, as between the atoms. Most metals' empty p shells aren't projected on, so their neighbours' counts and shares take in part of that weight.", "These states are calculated without spin–orbit coupling, which would split In 5p.", "The remaining notes are on the crystal's structure and ground state.", "In our tests on oxides, the gap in r²SCAN with a U missed measured ones by 0.5 eV on average, and was about as often too wide as too narrow.", "r²SCAN+U can choose the wrong magnetic order, or give one to a crystal that really has none."], "values": {"filled_shells": {"Fe 3d": {"electrons_per_atom": 5.6, "centre_eV": -5.59, "lower_mark_eV": -6.4, "upper_mark_eV": -1.8}, "In 5s": {"electrons_per_atom": 0.6, "centre_eV": -4.56, "lower_mark_eV": -5.4, "upper_mark_eV": -3.8}, "In 5p": {"electrons_per_atom": 0.7, "centre_eV": -2.99, "lower_mark_eV": -4.3, "upper_mark_eV": -1.6}, "O 2p": {"electrons_per_atom": 5.1, "centre_eV": -1.97, "lower_mark_eV": -4.2, "upper_mark_eV": -0.5}}, "shares_within_0.3_eV_of_the_valence_band_top_percent": {"O 2p": 83, "Fe 3d": 13, "In 5p": 1, "the rest": 3}, "shares_within_0.3_eV_of_the_conduction_band_bottom_percent": {"Fe 3d": 90, "O 2p": 5, "In 5s": 3, "the rest": 2}, "shares_of_the_highest_filled_state_percent": {"O 2p": 85, "Fe 3d": 12, "the rest": 3}, "shares_of_the_lowest_empty_state_percent": {"Fe 3d": 49, "In 5s": 12, "O 2p": 4, "the rest": 35}}, "structure": {"cell": {"a": 5.499, "b": 9.527, "c": 5.71, "beta": 108.72}, "sites": [["Na", "2a", 0, 0, 0], ["Na", "4g", 0, 0.3357, 0], ["Fe", "2d", 0, 0.5, 0.5], ["In", "4h", 0, 0.1668, 0.5], ["O", "4i", 0.2516, 0, 0.7082], ["O", "8j", 0.2292, 0.3408, 0.7106]], "relaxed_in": "r²SCAN+U (U = 2.5 eV on Fe)", "starting_structure": "a calculated one from the Alexandria database"}, "ground_state": {"method": "r²SCAN+U", "program": "our DFT code", "energy_above_hull_meV_per_atom": 18, "magnetic_order": "antiferromagnetic"}, "run_times": {"this_property": ["Our DFT code, r²SCAN+U single point with density of states (24 atoms, 75 k-points, 600-point k-mesh for the density of states, spin-polarised): 4.1 min on 16 vCPUs (Intel Xeon)."]}}